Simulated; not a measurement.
{"formula": "Bi2MgS4", "space_group": "C2/m", "property": "phonon spectrum", "method": {"name": "harmonic phonons by finite displacements in r²SCAN", "program": "The DFT code for the forces and phonopy 4.13 for the interpolation, with our own scripts for the force constants and sums", "known_error": "In our tests of r²SCAN on insulators without moments, the highest optical frequency at Γ, without any longitudinal shift, was typically 1.3% from the measured one (91 crystals) and the entropy at 298 K 1.2% (62), with nine in ten within about 6 and 4%, but one soft polar mode was 30% too low."}, "notes": ["The force constants are from frozen waves at 6 distinct wavevectors, on a superlattice that is at least 7 Å across.", "The LO–TO splitting is from Born charges and ε∞ found by perturbation theory with r²SCAN.", "The optical frequencies at Γ are without the shift of the longitudinal modes.", "The sums over the modes are given whether or not the crystal survives to each temperature, and leave out anharmonicity and thermal expansion.", "An instability between the calculated wavevectors could be missed, as could a weak one to a uniform strain.", "The Debye temperature is that of a Debye spectrum with the same mean frequency, and can lie far from the usual one, which rests on the sound waves.", "The dispersion's lines are in the reciprocal axes of the conventional cell, and run from Γ up to the wave that doubles the primitive cell. A point with * is interpolated, which is least sure for the lowest branches, and can make a real mode imaginary. At ζ = 0 the longitudinal modes have their shift for that direction. On a superlattice under 10 Å across, a low mode with * can be off by half or more, as one was in our test of HfVGe. Here the interpolation may well make the lowest modes too soft.", "Wavevectors q are in the reciprocal axes of the conventional cell.", "The vibrations are calculated without spin–orbit coupling, which can shift them with such heavy atoms.", "The remaining notes are on the crystal's structure and ground state.", "Without spin–orbit coupling, the gap in r²SCAN of a compound of Pb, Bi or Po can be far wider than the real one, as it is in PbTe and Bi₂Te₃.", "With spin–orbit coupling a gap in r²SCAN is usually too narrow, so it needn't be nearer the real one than the gap without."], "caution": "Some of these results are doubtful; see the notes after them.", "values": {"has_imaginary_modes": null, "highest_frequency_cm-1": 347, "optical_frequencies_at_gamma_cm-1": [9, 33, 35, 47, 50, 55, 74, 81, 90, 96, 98, 108, 120, 156, 157, 171, 182, 182, 185, 190, 191, 211, 216, 217, 223, 229, 230, 238, 243, 252, 253, 261, 265, 267, 276, 287, 292, 304, 334], "highest_longitudinal_frequency_at_gamma_cm-1": 347, "frequencies_at_zone_boundary_cm-1": {"q = (0, 0, 1/2)": [6, 6, 24, 25, 28, 33, 33, 47, 68, 69, 83, 86, 97, 98, 124, 130, 157, 159, 171, 181, 183, 187, 188, 190, 211, 216, 216, 223, 229, 231, 238, 243, 253, 260, 261, 264, 277, 279, 292, 303, 314, 344], "q = (1, 0, 1/2)": [30, 34, 35, 35, 42, 45, 47, 48, 66, 67, 79, 83, 121, 126, 129, 130, 132, 134, 172, 182, 192, 195, 198, 202, 209, 213, 217, 219, 224, 226, 229, 239, 259, 260, 262, 268, 277, 289, 300, 303, 311, 332], "q = (1, 0, 0)": [30, 34, 35, 40, 41, 42, 45, 47, 72, 73, 77, 77, 122, 122, 130, 133, 133, 134, 167, 185, 190, 191, 200, 204, 211, 213, 215, 218, 221, 224, 239, 239, 249, 259, 264, 265, 284, 292, 297, 305, 308, 335], "q = (1/2, 1/2, 0)": [47, 47, 55, 56, 58, 60, 62, 71, 83, 84, 98, 100, 118, 127, 146, 154, 169, 170, 174, 184, 185, 185, 198, 206, 208, 215, 221, 225, 230, 238, 239, 246, 250, 254, 256, 259, 266, 268, 279, 284, 290, 321], "q = (1/2, 1/2, 1/2)": [47, 48, 55, 56, 58, 58, 65, 68, 84, 84, 98, 100, 119, 126, 148, 154, 167, 170, 174, 184, 184, 185, 199, 205, 206, 214, 223, 225, 234, 235, 239, 248, 249, 253, 259, 259, 264, 272, 275, 284, 290, 321]}, "dispersion_cm-1": {"(ζ, 0, 0)": {"ζ = 0": [0, 0, 0, 9, 33, 35, 47, 52, 55, 74, 81, 90, 96, 98, 110, 129, 156, 157, 171, 182, 185, 189, 191, 200, 215, 216, 223, 229, 230, 237, 238, 245, 253, 261, 265, 267, 276, 287, 292, 304, 309, 334], "ζ = 1/2*": [24, 25, 29, 31, 33, 42, 46, 49, 60, 63, 81, 83, 103, 108, 121, 132, 152, 156, 161, 185, 186, 192, 195, 201, 212, 218, 223, 224, 226, 227, 237, 238, 254, 258, 262, 268, 279, 290, 295, 307, 309, 333], "ζ = 1": [30, 34, 35, 40, 41, 42, 45, 47, 72, 73, 77, 77, 122, 122, 130, 133, 133, 134, 167, 185, 190, 191, 200, 204, 211, 213, 215, 218, 221, 224, 239, 239, 249, 259, 264, 265, 284, 292, 297, 305, 308, 335]}, "(0, ζ, 0)": {"ζ = 0": [0, 0, 0, 14, 33, 35, 47, 50, 55, 74, 81, 90, 98, 108, 120, 128, 156, 157, 181, 182, 183, 185, 191, 211, 216, 217, 223, 229, 230, 238, 243, 252, 253, 261, 265, 267, 276, 287, 292, 300, 304, 334], "ζ = 1/2*": [47, 48, 55, 56, 56, 63, 64, 67, 89, 90, 90, 94, 118, 127, 146, 163, 163, 168, 173, 179, 187, 196, 199, 203, 213, 213, 218, 221, 231, 237, 237, 242, 248, 253, 262, 262, 265, 273, 276, 282, 291, 321], "ζ = 1": [30, 34, 35, 40, 41, 42, 45, 47, 72, 73, 77, 77, 122, 122, 130, 133, 133, 134, 167, 185, 190, 191, 200, 204, 211, 213, 215, 218, 221, 224, 239, 239, 249, 259, 264, 265, 284, 292, 297, 305, 308, 335]}, "(0, 0, ζ)": {"ζ = 0": [0, 0, 0, 9, 33, 39, 47, 50, 55, 74, 81, 90, 96, 98, 119, 136, 156, 157, 171, 182, 183, 185, 189, 191, 211, 216, 218, 223, 229, 230, 238, 243, 253, 260, 261, 265, 276, 279, 292, 302, 314, 344], "ζ = 1/4*": [3, 8, 13, 16, 33, 35, 43, 47, 60, 74, 81, 88, 97, 98, 121, 134, 157, 158, 171, 182, 183, 185, 190, 190, 211, 216, 217, 223, 229, 231, 238, 243, 253, 260, 261, 264, 277, 279, 292, 303, 314, 344], "ζ = 1/2": [6, 6, 24, 25, 28, 33, 33, 47, 68, 69, 83, 86, 97, 98, 124, 130, 157, 159, 171, 181, 183, 187, 188, 190, 211, 216, 216, 223, 229, 231, 238, 243, 253, 260, 261, 264, 277, 279, 292, 303, 314, 344]}}, "density_of_states": {"bin_width_cm-1": 20, "percent_of_modes": [0, 4, 11, 7, 6, 3, 4, 4, 6, 9, 9, 11, 7, 9, 6, 1, 2, 0]}, "mean_frequency_cm-1": 174, "mean_frequency_by_element_cm-1": {"Bi": 78, "Mg": 209, "S": 213}, "debye_temperature_of_the_mean_frequency_K": 334, "widest_gap_cm-1": 7, "branch_groups": [{"branches": 41, "range_cm-1": [0, 314], "kinetic_energy_percent": {"S": 58, "Bi": 29, "Mg": 13}}, {"branches": 1, "range_cm-1": [321, 347], "kinetic_energy_percent": {"Mg": 60, "S": 38}}], "zero_point_energy_meV_per_atom": 32.3, "vibrational_free_energy_meV_per_atom": {"50 K": 31, "100 K": 27, "200 K": 6, "298 K": -25, "600 K": -162, "1000 K": -404}, "vibrational_entropy_J_per_K_mol_atoms": {"50 K": 5.1, "100 K": 12.8, "200 K": 25.7, "298 K": 34.7, "600 K": 51.5, "1000 K": 64.1}, "isochoric_heat_capacity_J_per_K_mol_atoms": {"50 K": 7.5, "100 K": 15.1, "200 K": 21.5, "298 K": 23.2, "600 K": 24.5, "1000 K": 24.8}, "isochoric_specific_heat_at_298_K_J_per_g_K": 0.285, "mean_on_site_force_constant_N_per_m": {"Bi": 112, "Mg": 69, "S": 93}, "rms_displacement_along_one_axis_at_298_K_Å": null, "rms_displacement_along_one_axis_at_0_K_Å": null, "rms_displacement_by_axis_at_298_K_Å": null}, "structure": {"cell": {"a": 12.774, "b": 3.919, "c": 15.033, "beta": 114.83}, "sites": [["Bi", "4i", 0.222, 0, 0.37], ["Bi", "4i", 0.3532, 0, 0.1367], ["Mg", "2a", 0, 0, 0], ["Mg", "2c", 0, 0, 0.5], ["S", "4i", 0.0099, 0, 0.1717], ["S", "4i", 0.1659, 0, 0.6766], ["S", "4i", 0.3441, 0, 0.9605], ["S", "4i", 0.3936, 0, 0.5476]], "relaxed_in": "r²SCAN", "starting_structure": "a calculated one from the Open Quantum Materials Database"}, "ground_state": {"method": "r²SCAN", "program": "dft", "energy_above_hull_meV_per_atom": 0, "magnetic_order": "none"}, "notes_on_the_results": {"notes": ["No mode is imaginary at the wavevectors that were calculated. Between them the interpolation dips to 21i cm⁻¹ in a few modes, which is probably its own error. Calculated directly at q = (1/8, 1/8, 0), where it gave 17i, the lowest mode is 16 cm⁻¹.", "The mode of 6 cm⁻¹ at q = (0, 0, 1/2) is within the calculation's noise of zero, and so might be imaginary.", "The zone's boundary is listed only where a wave doubles the cell. The softest mode there has 71% of its kinetic energy on Bi and 25% on S, and moves the atoms mostly along b.", "The displacements are unsettled and may be far off, and the sums at 50 to 200 K are less sure than the rest, since they rest on the longest waves, which the interpolation makes too soft."]}, "run_times": {"this_property": ["r²SCAN single point, 2 runs (14 atoms): 30 s (80 k-points) and 32 s (96 k-points) on 4 vCPUs (AMD EPYC).", "r²SCAN single point, 142 runs: from 9 s (14 atoms, 96 k-points) to 3.4 min (112 atoms, 10 k-points) on 16 vCPUs (AMD EPYC), summing to 96 min.", "r²SCAN DFPT permittivity and Born charges with their ground state (14 atoms, 54 k-points, further k-points of its own for the field's response): 37 s on 16 vCPUs (AMD EPYC).", "phonopy, phonon spectrum and thermal properties from given force constants (14 atoms): 6 s on 4 vCPUs (AMD EPYC).", "phonopy, phonon density of states from given force constants (14 atoms): 3 s on 4 vCPUs (AMD EPYC).", "phonopy, phonon dispersion from given force constants (14 atoms): 1 s on 4 vCPUs (AMD EPYC).", "Together these used 26 vCPU-hours."]}}